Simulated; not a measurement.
{"formula": "VS4Br", "space_group": "C2/c", "property": "magnetic ground state among collinear orders", "method": {"name": "r²SCAN+rVV10", "program": "dft", "known_error": "On metals of V to Ni other than oxides and halides in our tests, it told rightly whether a magnet has a net moment or is an antiferromagnet in 82 of 96, made strong magnets' net moments 14% too large on average, and gave moments to 13 of 22 that have no magnetic order. Its competing phases and elements may have used any of our builds. Put on one zero, their energies agreed within 0.13 meV per atom in nine of ten, but about one magnetic run in fifty ended in another state."}, "notes": ["The moments are spins alone, and a site's is that within a sphere whose radius is about 0.4 of its atom's shortest bond.", "Plain r²SCAN's moments in the antiferromagnetic metals that we tested were about right where the measured ones are large, but 1 to 2 μB too high where those are about 2 μB or less. Plain r²SCAN also gives moments, small or large, to many metals that have no magnetic order."], "caution": "Some of these results are doubtful; see the notes after them.", "structure": {"cell": {"a": 9.241, "b": 10.276, "c": 5.982, "beta": 109.12}, "sites": [["V", "4e", 0, -0.0002, 0.25], ["S", "8f", 0.0432, 0.1757, 0.0225], ["S", "8f", 0.1772, 0.1078, 0.5902], ["Br", "4e", 0, 0.5121, 0.25]], "relaxed_in": "r²SCAN+rVV10", "starting_structure": "a calculated one from the Open Quantum Materials Database"}, "values": {"magnetic_order": "antiferromagnetic", "kind_of_order_is_decided_in_this_method": true, "net_moment_μB_per_formula_unit": 0.0, "site_moments_μB": {"V": [0.47, -0.47], "Br": [0.05, -0.05]}, "list_of_orders": [{"order": "spins opposed in half of the V–V pairs at 2.97 Å and 1/4 at 6.93 Å", "energy_meV_per_magnetic_atom": -15.3}, {"order": "the ground state's order (spins opposed in half of the V–V pairs at 2.97 Å and half at 6.93 Å)", "energy_meV_per_magnetic_atom": -15.3}, {"order": "spins opposed in half of the V–V pairs at 2.97 Å and 3/4 at 6.93 Å", "energy_meV_per_magnetic_atom": -15.0}, {"order": "no moments", "energy_meV_per_magnetic_atom": 0}]}, "ground_state": {"method": "r²SCAN+rVV10", "program": "dft", "energy_above_hull_meV_per_atom": 90}, "notes_on_the_results": {"notes": ["By their coarse meshes of k-points, the list's energies can be several meV off.", "Spins are opposed in half of the V–V pairs at 2.99 Å. The spins form (1 1 −1) layers 2.5 Å apart, two up and two down. DFT often gives a metal weak moments that the real one lacks, so this one's may not be real.", "This is the lowest state found from 17 collinear starts. The list's distances and energies, per V, are from rougher runs with fewer k-points, on the structure relaxed from parallel spins. With the two compared states relaxed and with the full k-points, this state lies 19.3 meV per V below the state without moments.", "In its magnetic order, a distortion strains the crystal by up to 0.4% and shifts atoms by up to 0.04 Å, which is averaged out in the structure that is given. Before that averaging, V has 8 S at 2.36 to 2.44 Å.", "The ground state's bands, in r²SCAN+rVV10, touch or overlap only slightly, and that functional can close a real gap."]}}